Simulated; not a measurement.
{"formula": "Cs2PbCeSe4", "space_group": "P2/m", "property": "band gap", "method": {"name": "HSE06, without phonons or spin–orbit coupling, but for the values that name the coupling", "program": "dft", "known_error": "In our three tests on gaps that end in an empty f level, HSE06 without spin–orbit coupling lay 0 to 1.1 eV above the measured optical gap."}, "notes": ["The change that spin–orbit coupling makes to the gap is from HSE06 made self-consistent with it.", "Coordinates of k are in the reciprocal axes of the conventional cell.", "The remaining notes are on the crystal's structure and ground state.", "r²SCAN leaves the 4f electron of trivalent Ce at the Fermi level, which can make an insulator a metal. A partly filled 4f shell has several states in r²SCAN, and a calculation can end in one that is up to 0.1 eV per atom above the lowest."], "caution": "The crystal's structure or ground state is in some doubt; see the notes after the results.", "structure": {"cell": {"a": 7.611, "b": 4.375, "c": 8.603, "beta": 106.71}, "sites": [["Cs", "1a", 0, 0, 0], ["Cs", "1e", 0.5, 0.5, 0], ["Pb", "1f", 0, 0.5, 0.5], ["Ce", "1g", 0.5, 0, 0.5], ["Se", "2m", 0.2538, 0, 0.6917], ["Se", "2n", 0.2869, 0.5, 0.3123]], "relaxed_in": "r²SCAN+rVV10", "starting_structure": "a calculated one from the Alexandria database"}, "values": {"band_gap_eV": 1.24, "gap_type": "direct", "valence_top_at": "zone-boundary point k = (0, 0.5, 0.5)", "conduction_bottom_at": "zone-boundary point k = (0, 0.5, 0.5)", "least_direct_gap_eV": 1.24, "band_gap_with_spin_orbit_eV": 1.14, "least_direct_gap_with_spin_orbit_eV": 1.14}, "ground_state": {"method": "r²SCAN+rVV10", "program": "dft", "energy_above_hull_meV_per_atom": 11, "band_gap_eV": 0.59, "band_gap_with_spin_orbit_eV": 0.44, "magnetic_order": "none"}, "notes_on_the_results": {"notes": ["The coupling changes the ground state's gap by at most a third, and on average narrows its direct gaps by under a third of the least one, so the bands are taken not to be inverted by it.", "The remaining notes are on the crystal's structure and ground state.", "Its Ce comes out tetravalent, with no moment, which is doubtful in a compound without N, O, F or Cl: in our tests Ce was trivalent in all 30 such compounds that had a gap and a measured structure, though most of their formulas ask for that. So the real crystal, if it exists, may have moments on Ce, and then a narrower gap or none, whatever the method's usual error."]}, "run_times": {"this_property": ["HSE06 single point with band energies, 3 runs (8 atoms): from 46 s (16 k-points, bands at 6 k-points) to 3.0 min (54 k-points, bands at 8 k-points) on 16 vCPUs (AMD EPYC), summing to 5.7 min.", "HSE06+SOC single point with band energies (8 atoms, 45 k-points, bands at 3 k-points): 11 min on 32 vCPUs (Intel Xeon).", "Together these used 7.4 vCPU-hours."]}}